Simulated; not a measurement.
{"formula": "Y2SnS4", "space_group": "C2/m", "property": "infrared spectrum", "method": {"name": "r²SCAN+rVV10, from the harmonic vibrations at Γ and the Born charges, with the response to a field in r²SCAN", "program": "dft", "known_error": "In our tests of r²SCAN on 200 measured infrared and Raman lines of 41 crystals, half of the frequencies were within 1.6% and nine in ten within 7%, soft ones worst, but no intensity was compared with a measurement."}, "notes": ["By symmetry, the optical modes are 6Ag + 3Bg, seen in Raman spectra alone; and 3Au + 6Bu, seen in infrared spectra alone.", "Only a few kinds of bond are examined in naming a mode's motion, so it may also stretch others.", "The lines are at their harmonic, transverse frequencies. Stability away from Γ wasn't calculated. Intensities are areas, averaged over directions and for a mole of the formula as it's written. A relative one has the largest as 100, and is null where symmetry forbids the line. Brackets give the direction of the field that is absorbed. Only the main shares of the kinetic energy are given.", "The values leave out spin–orbit coupling."], "caution": "Some of these results are doubtful; see the notes after them.", "values": {"infrared_active_lines": 9, "strongest_line_cm-1": 221, "its_intensity_km_per_mol": 1149, "total_intensity_km_per_mol": 4996, "highest_polar_longitudinal_frequency_cm-1": 341, "lines": [{"frequency_cm-1": 34, "symmetry": "Au (∥ b)", "relative_intensity": 14, "raman_active": false, "kinetic_energy": "Sn 72%, Y 18%"}, {"frequency_cm-1": 80, "symmetry": "Bu (⊥ b)", "relative_intensity": 53, "raman_active": false, "kinetic_energy": "Sn 65%, S 24%"}, {"frequency_cm-1": 99, "symmetry": "Bg", "relative_intensity": null, "raman_active": true, "kinetic_energy": "Y 82%, S 18%"}, {"frequency_cm-1": 100, "symmetry": "Bu (⊥ b)", "relative_intensity": 48, "raman_active": false, "kinetic_energy": "Sn 59%, S 26%"}, {"frequency_cm-1": 101, "symmetry": "Ag", "relative_intensity": null, "raman_active": true, "kinetic_energy": "Y 83%, S 17%"}, {"frequency_cm-1": 144, "symmetry": "Bu (⊥ b)", "relative_intensity": 9, "raman_active": false, "kinetic_energy": "S 79%"}, {"frequency_cm-1": 149, "symmetry": "Au (∥ b)", "relative_intensity": 92, "raman_active": false, "kinetic_energy": "S 79%, Y 21%", "motion": "stretches Y–S"}, {"frequency_cm-1": 173, "symmetry": "Ag", "relative_intensity": null, "raman_active": true, "kinetic_energy": "Y 51%, S 49%"}, {"frequency_cm-1": 197, "symmetry": "Ag", "relative_intensity": null, "raman_active": true, "kinetic_energy": "S 78%, Y 22%", "motion": "stretches Y–S"}, {"frequency_cm-1": 202, "symmetry": "Bg", "relative_intensity": null, "raman_active": true, "kinetic_energy": "S 98%", "motion": "stretches Y–S"}, {"frequency_cm-1": 220, "symmetry": "Ag", "relative_intensity": null, "raman_active": true, "kinetic_energy": "S 86%", "motion": "stretches Y–S"}, {"frequency_cm-1": 221, "symmetry": "Bu (⊥ b)", "relative_intensity": 100, "raman_active": false, "kinetic_energy": "S 57%, Y 39%", "motion": "stretches Y–S"}, {"frequency_cm-1": 236, "symmetry": "Au (∥ b)", "relative_intensity": 44, "raman_active": false, "kinetic_energy": "S 80%, Y 20%", "motion": "stretches Y–S"}, {"frequency_cm-1": 241, "symmetry": "Bu (⊥ b)", "relative_intensity": 55, "raman_active": false, "kinetic_energy": "S 55%, Y 40%", "motion": "stretches Y–S"}, {"frequency_cm-1": 241, "symmetry": "Bg", "relative_intensity": null, "raman_active": true, "kinetic_energy": "S 84%, Y 16%", "motion": "stretches Y–S"}, {"frequency_cm-1": 273, "symmetry": "Bu (⊥ b)", "relative_intensity": 20, "raman_active": false, "kinetic_energy": "S 98%"}, {"frequency_cm-1": 273, "symmetry": "Ag", "relative_intensity": null, "raman_active": true, "kinetic_energy": "S 74%, Y 26%", "motion": "stretches Y–S"}, {"frequency_cm-1": 297, "symmetry": "Ag", "relative_intensity": null, "raman_active": true, "kinetic_energy": "S 96%"}]}, "structure": {"cell": {"a": 14.797, "b": 3.983, "c": 6.877, "beta": 115.49}, "sites": [["Y", "4i", 0.2731, 0, 0.2809], ["Sn", "2a", 0, 0, 0], ["S", "4i", 0.1323, 0, 0.4502], ["S", "4i", 0.3547, 0, 0.9963]], "relaxed_in": "r²SCAN+rVV10", "starting_structure": "a calculated one from the Alexandria database"}, "ground_state": {"method": "r²SCAN+rVV10", "program": "dft", "energy_above_hull_meV_per_atom": 97, "magnetic_order": "none"}, "notes_on_the_results": {"notes": ["The second strongest line, at 149 cm⁻¹, is 92% as strong as the strongest, so a small error could make them change places.", "The Born charges, as means over directions and each element's atoms, are 3.90 for Y, 4.10 for Sn and −2.98 for S. A line's dipole needn't follow from the mean Born charges, since their principal values run from 2.51 to 5.76 for Sn and from −3.89 to −1.60 for S.", "The remaining notes are on the crystal's structure and ground state.", "At its size, the gap in r²SCAN+rVV10 is typically 20 to 40% too narrow, by our tests, and can be under half the real one."]}, "run_times": {"this_property": ["r²SCAN+rVV10 finite-difference Γ-point phonons with their ground state (7 atoms, 80 k-points): 36 s on 16 vCPUs (Intel Xeon).", "r²SCAN DFPT permittivity and Born charges with their ground state (7 atoms, 80 k-points, further k-points of its own for the field's response): 26 s on 16 vCPUs (Intel Xeon).", "Together these used 17 vCPU-minutes."]}}